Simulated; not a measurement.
{"formula": "LaPdAuAl2", "space_group": "P4/nmm", "property": "Mössbauer parameters", "of": {"nucleus": "197Au"}, "method": {"name": "r²SCAN", "program": "dft", "known_error": "Those of linear gold(I) were 11 to 38% too small, and those of square-planar gold(III) up to 1.9 mm/s off, most of all where the measured one is near zero."}, "notes": ["Spin–orbit coupling is left out, which can move the gradients at and beside Au. In our tests it moved some heavy elements' by next to nothing, and Bi's in Bi₂Se₃ by over half.", "The line was fitted to shifts from −1.47 to +2.45 mm/s, so one outside that range may be further off."], "structure": {"origin_choice": 2, "cell": {"a": 4.441, "c": 10.317}, "sites": [["La", "2c", 0.25, 0.25, 0.2507], ["Pd", "2c", 0.25, 0.25, 0.623], ["Au", "2a", 0.75, 0.25, 0], ["Al", "2b", 0.75, 0.25, 0.5], ["Al", "2c", 0.25, 0.25, 0.865]], "relaxed_in": "r²SCAN", "starting_structure": "a calculated one from the Open Quantum Materials Database"}, "values": {"sites": {"Au": {"isomer_shift_mm_per_s": null, "quadrupole_splitting_mm_per_s": -0.95, "Vzz_1e21_V_per_m2": -8.98, "asymmetry": 0, "Vzz_axis": "along c"}}}, "ground_state": {"method": "r²SCAN", "program": "dft", "energy_above_hull_meV_per_atom": 42, "magnetic_order": "none"}, "notes_on_the_results": {"notes": ["The parameters are for atoms at rest. Velocities are for the γ ray of 77.3 keV. The splitting has the sign of eQVzz, for the ground level's tabulated quadrupole moment Q of +547 mb (Stone, IAEA, INDC(NDS)-0833, 2021).", "At Au the isomer shift comes out as +4.37 mm/s.", "By Löwdin's projections in the DFT code, Au's d orbitals hold 9.59 electrons, and dxy + dx²−y² − (dxz + dyz)/2 − dz² is +0.02, with z along the axis of Vzz. These counts move charge from anions to cations, so they compare only between sites with like neighbours, and to about 0.03 electron. A positive imbalance makes Vzz more positive, but uneven p orbitals, which aren't counted, often outweigh it.", "The isomer shift is against a source in Pt, from the density at the nucleus by a straight line that is fitted to the measured shifts of 12 sites. It misses those by nearly a fifth of their range, so the shift isn't given as a value.", "The remaining notes are on the crystal's structure and ground state.", "The crystal lies 42 meV per atom above another structure of this formula, one from OQMD in space group P4/nmm too but with its atoms arranged differently."]}, "run_times": {"this_property": ["r²SCAN single point with electric field gradients (10 atoms, 1,960 k-points): 2.4 min on 4 vCPUs (Intel Xeon).", "r²SCAN single point with electric field gradients on a coarser k-mesh as a check (10 atoms, 968 k-points): 29 s on 4 vCPUs (Intel Xeon).", "r²SCAN single point (10 atoms, 432 k-points): 23 s on 4 vCPUs (AMD EPYC).", "Together these used 13 vCPU-minutes."]}}